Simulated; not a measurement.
{"formula": "Sc2HfCuAu2Zn3", "space_group": "Amm2", "property": "orbital make-up of the electronic states", "method": {"name": "r²SCAN, with Löwdin's projections of the states", "program": "our DFT code", "known_error": "In our tests on 61 crystals, our DFT code and VASP agreed within 0.05 eV on a centre and 1 point on a share nine times in ten, but another choice of orbitals often changes a share by 10 to 60% of itself, and typically moves a centre by 0.1 eV, or by 0.3 for an early metal's d and 0.7 for a metal's p."}, "notes": ["Our DFT code projects the states on free atoms' orbitals, made orthogonal by Löwdin's method, and our own script averages over energy, so counts and shares are approximate.", "A shell's centre is the mean energy of the middle 80% of its filled states, over all its element's atoms, and its marks are the means around their 10% and 90% points. Its count includes its share of the bonds, so a formally empty shell has one too.", "In our tests against measurement (in arXiv:1505.05245 and arXiv:2007.11150), r²SCAN put the d states of Zn and Cd 1.6 to 3.2 eV too high.", "Energies are from the Fermi level, and states are counted down to −12 eV, or −17 for Sc 3d, Hf 5d and Zn 3d. A shell may have gaps between its marks, so its centre is a mean and needn't be a level. Weight in a distant band can pull a mark far out, and the centre too.", "Densities of states are of both spins, and are converged to about 5%, except beside narrow peaks and in dips. Those at the Fermi level are averaged over about 0.1 eV, so beside a steep edge they take in its tail.", "The rest of the states lies in shells that aren't named, such as most elements' outer s, or in no orbital, as between the atoms. Most metals' empty p shells aren't projected on, so their neighbours' counts and shares take in part of that weight.", "The d shell of Sc is wide enough to take in part of the neighbours' states, so its weight in the filled states and at the Fermi level can be too high.", "These states are calculated without spin–orbit coupling, which would split Au 5d and Hf 5d."], "structure": {"cell": {"a": 3.54, "b": 12.364, "c": 7.106}, "sites": [["Sc", "4d", 0, 0.1995, 0], ["Hf", "2a", 0, 0, 0.4008], ["Cu", "2a", 0, 0, 0.7959], ["Au", "4e", 0.5, 0.1663, 0.3014], ["Zn", "2b", 0.5, 0, 0.047], ["Zn", "4e", 0.5, 0.1244, 0.677]], "relaxed_in": "r²SCAN", "starting_structure": "a calculated one from the Open Quantum Materials Database"}, "values": {"filled_shells": {"Sc 3d": {"electrons_per_atom": 2.0, "centre_eV": -2.1, "lower_mark_eV": -6.1, "upper_mark_eV": -0.2}, "Hf 5d": {"electrons_per_atom": 3.4, "centre_eV": -2.47, "lower_mark_eV": -6.4, "upper_mark_eV": -0.3}, "Cu 3d": {"electrons_per_atom": 9.8, "centre_eV": -3.33, "lower_mark_eV": -4.0, "upper_mark_eV": -2.7}, "Au 5d": {"electrons_per_atom": 9.5, "centre_eV": -5.61, "lower_mark_eV": -6.7, "upper_mark_eV": -4.6}, "Zn 3d": {"electrons_per_atom": 10.0, "centre_eV": -7.29, "lower_mark_eV": -7.5, "upper_mark_eV": -6.7}}, "states_at_the_fermi_level_per_eV_per_atom": 0.64, "mean_states_per_eV_per_atom_in_ranges_from_the_fermi_level": {"−1.5 to 0 eV": 0.54, "−0.3 to 0 eV": 0.63, "0 to 0.3 eV": 0.56, "0 to 1.5 eV": 0.54}, "shares_at_the_fermi_level_percent": {"Sc 3d": 40, "Hf 5d": 20, "Au 5d": 3, "Cu 3d": 1, "Zn 3d": 1, "the rest": 35}, "states_at_the_fermi_level_per_eV_per_atom_of_its_element": {"Sc 3d": 1.15, "Hf 5d": 1.17, "Cu 3d": 0.081, "Au 5d": 0.083, "Zn 3d": 0.011}}, "ground_state": {"method": "r²SCAN", "program": "our DFT code", "energy_above_hull_meV_per_atom": 17, "magnetic_order": "none"}, "notes_on_the_results": {"notes": ["Within 1.5 eV of the Fermi level the density of states, per eV and atom and averaged over about 0.1 eV, is highest (0.95) at +1.30 eV. Within 1.5 eV of the Fermi level it is lowest (0.31) at +0.60 eV."]}, "run_times": {"this_property": ["Our DFT code, r²SCAN single point with density of states (9 atoms, 360 k-points, 2,299-point k-mesh for the density of states): 57 s on 16 vCPUs (AMD EPYC)."]}}